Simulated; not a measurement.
{"formula": "Y3Fe3Bi", "space_group": "P6_3/m", "property": "relaxed structure and formation energy", "method": {"name": "r²SCAN", "program": "dft", "known_error": "On magnetic metals in our tests, it missed measured formation enthalpies by 0.08 eV per atom and volumes by 2% on average. Its competing phases and elements may have used any of our builds. Put on one zero, their energies agreed within 0.13 meV per atom in nine of ten, but about one magnetic run in fifty ended in another state."}, "notes": ["A learned potential took the relaxation's first steps, and DFT finished it. No distortion of lower symmetry was looked for, except any that an order of spins or orbitals brings, so the crystal may be unstable against one.", "The values with spin–orbit coupling rest on a further run, with no atom moved and the spins started along c. All the others leave it out.", "The hull is built from a list of measured and predicted phases of these elements, in the same method. Most of those were relaxed by a learned potential and then loosely by DFT, which in a few left the potential's cell as it was.", "In our tests the cohesive energies of 22 transition metals missed by 0.4 eV per atom on average, and a compound carries its elements' errors in proportion.", "Without spin–orbit coupling, which lowers free atoms of Tl, Pb, Bi and Po, the cohesive energy is too high.", "The states at the Fermi level are averaged over about 0.1 eV.", "Our list of phases has no other structure of this formula, so none was compared.", "r²SCAN puts the magnetic metals Cr, Fe and Co too low in energy beside many of their compounds, so one that has been made can seem unstable, most of all where that element is among its competing phases. In our tests, the formation energies of CoSb, Co₂P, Zr₂Co, HfCo₂, FeGe, FeSi and Cr₃Si lay about 0.1 to 0.2 eV per atom above measured ones, but those of Pt's alloys with Cr or Fe (CrPt₃, FePt, FePt₃ and Fe₃Pt) lay about as far below.", "r²SCAN can give a metal moments that are too large, or that the real one lacks, and can choose the wrong order."], "values": {"formation_energy_eV_per_atom": -0.249, "energy_above_hull_meV_per_atom": 111, "cohesive_energy_eV_per_atom": 4.34, "band_gap_eV": 0.0, "states_at_fermi_level_per_eV_per_atom": 0.63, "unenhanced_sommerfeld_coefficient_mJ_per_K2_per_mol_of_atoms": 1.49, "density_g_per_cm3": 6.61, "volume_Å3_per_atom": 23.08, "magnetic_order": "ferromagnetic", "kind_of_order_is_decided_in_this_method": true, "net_moment_μB_per_formula_unit": 6.06, "formation_energy_with_spin_orbit_eV_per_atom": -0.24, "band_gap_with_spin_orbit_eV": 0.0, "states_at_fermi_level_with_spin_orbit_per_eV_per_atom": 0.64, "dimensions_of_bonding": 3, "is_polar": false, "nearest_neighbours_Å": {"Fe–Fe": 2.36, "Y–Fe": 2.86, "Y–Bi": 3.25}, "neighbours": {"Y": "4 Fe (1 at 2.86, 2 at 2.96 and 1 at 3.03 Å), 3 Bi (2 at 3.25 and 1 at 3.59 Å) and 2 Y at 3.66 Å", "Fe": "6 Fe (2 at 2.36 and 4 at 2.56 Å) and 4 Y (1 at 2.86, 2 at 2.96 and 1 at 3.03 Å)", "Bi": "9 Y (6 at 3.25 and 3 at 3.59 Å)"}, "lowest_mixture_of_other_formulas": [{"formula": "Y6Fe13Bi", "space_group": "I4/mcm", "share_of_atoms": 0.659, "formation_energy_eV_per_atom": -0.16, "structure_is_by_analogy": true}, {"formula": "Y5Bi3", "space_group": "Pnma", "share_of_atoms": 0.293, "formation_energy_eV_per_atom": -0.866, "structure_is_from": "the Materials Project"}, {"formula": "Y", "share_of_atoms": 0.048}], "energy_above_that_mixture_meV_per_atom": 111}, "structure": {"cell": {"a": 9.278, "c": 4.335}, "sites": [["Y", "6h", 0.3979, 0.0813, 0.25], ["Fe", "6h", 0.0221, 0.8654, 0.25], ["Bi", "2c", "1/3", "2/3", 0.25]], "relaxed_in": "r²SCAN", "before_relaxation": {"source": "a calculated one from the Alexandria database", "space_group": "P6_3/m", "cell": {"a": 9.338, "c": 4.224}, "sites": [["Y", "6h", 0.3935, 0.0783, 0.25], ["Fe", "6h", 0.0196, 0.8643, 0.25], ["Bi", "2c", "1/3", "2/3", 0.25]]}}, "notes_on_the_results": {"notes": ["The formation energy is relative to hcp Y (ferromagnetic in r²SCAN, unlike the real metal; the moments lower that metal by about 40 meV per Y atom), ferromagnetic bcc Fe and rhombohedral Bi."]}, "run_times": {"relaxation_and_ground_state": ["The learned potential PET-OMat, first guess at the structure, which DFT may not use (14 atoms): 7 s on 4 vCPUs (Intel Xeon).", "r²SCAN single point, 4 runs (14 atoms): from 15 s (128 k-points, light settings) to 45 s (128 k-points, spin-polarised, light settings) on 4 vCPUs (Intel Xeon), summing to 1.8 min.", "r²SCAN single point, 9 runs (spin-polarised): from 15 s (28 atoms, 4×4×4 k-mesh, light settings) to 74 s (28 atoms, 64 k-points, light settings) on 16 vCPUs, summing to 5.3 min.", "r²SCAN relaxation, 3 runs (spin-polarised): from 15 s (14 atoms, 144 k-points, 7 steps) to 1.7 min (28 atoms, 72 k-points, 8 steps) on 16 vCPUs, summing to 3.1 min.", "r²SCAN single point with band energies (14 atoms, 432 k-points, bands at 104 k-points, spin-polarised): 53 s on 16 vCPUs (Intel Xeon).", "r²SCAN single point with density of states (14 atoms, 112 k-points, 896-point k-mesh for the density of states, spin-polarised): 21 s on 16 vCPUs (Intel Xeon).", "r²SCAN+SOC single point with density of states (14 atoms, 112 k-points, 896-point k-mesh for the density of states): 64 s on 16 vCPUs (Intel Xeon).", "Together these used 3.0 vCPU-hours."]}}